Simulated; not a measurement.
{"formula": "Hf5ZrN6", "space_group": "C2/m", "property": "plasma frequency and Fermi velocity", "method": {"name": "r²SCAN", "program": "The DFT code and BoltzTraP2 26.3.1", "known_error": "In our tests on 28 metals, its plasma frequencies missed the measured ones by 13% in the median and were mostly too high, most of all in the magnets Fe and FeSn, at 1.7 and 2.6 times the measured."}, "notes": ["BoltzTraP2 interpolated the bands from 9462 irreducible k-points. The sums over the Fermi surface are at 300 K, without spin–orbit coupling. The plasma frequency is Drude's, unscreened. All electrons are taken to have one mean free path λ, which isn't calculated. Correlations that make electrons heavier are left out."], "values": {"plasma_frequency_eV": 7.68, "rms_fermi_velocity_1e5_m_per_s": 9.46, "resistivity_times_mean_free_path_1e-16_ohm_m2": 8.27, "lowest_plasma_frequency_eV": 7.46, "highest_plasma_frequency_eV": 7.96, "resistivity_times_mean_free_path_along_best_axis_1e-16_ohm_m2": 7.7, "resistivity_times_mean_free_path_along_worst_axis_1e-16_ohm_m2": 8.81}, "structure": {"cell": {"a": 5.557, "b": 9.625, "c": 5.554, "beta": 109.46}, "sites": [["Hf", "2a", 0, 0, 0], ["Hf", "4g", 0, 0.3347, 0], ["Hf", "4h", 0, 0.1659, 0.5], ["Zr", "2d", 0, 0.5, 0.5], ["N", "4i", 0.2449, 0, 0.7536], ["N", "8j", 0.2456, 0.1699, 0.246]], "relaxed_in": "r²SCAN", "starting_structure": "a calculated one from the Alexandria database"}, "ground_state": {"method": "r²SCAN", "program": "dft", "energy_above_hull_meV_per_atom": 41, "magnetic_order": "none"}, "notes_on_the_results": {"notes": ["The plasma frequency is 7.96 eV at 23° from the normal to the bc plane, 7.60 along b and 7.46 at 23° from c, with a root mean square of 7.68.", "The resistivity times λ is 7.70 × 10⁻¹⁶ Ω m² at 28° from the normal to the bc plane, 8.38 along b and 8.81 at 28° from c, with a harmonic mean of 8.27."]}, "run_times": {"this_property": ["r²SCAN single point with band energies, 15 runs (12 atoms, 288 k-points): from 12 s (bands at 320 k-points) to 46 s (bands at 1,656 k-points) on 16 vCPUs (AMD EPYC), summing to 7.5 min.", "BoltzTraP2, band interpolation and Boltzmann transport, 3 runs (12 atoms, 6 bands): from 13 s (159 irreducible k-points) to 29 s (1,233 irreducible k-points) on 4 vCPUs (Intel Xeon), summing to 58 s.", "BoltzTraP2, band interpolation and Boltzmann transport, 2 runs (12 atoms, 6 bands): 29 s (3,312 irreducible k-points) and 4.8 min (9,462 irreducible k-points) on 32 vCPUs (AMD EPYC).", "Together these used 4.9 vCPU-hours."]}}